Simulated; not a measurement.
{"formula": "TiGe2", "space_group": "Cmcm", "property": "surface energy and work function", "of": {"face": "(0 0 1)", "termination": "half a plane of TiGe2, with TiGe2 at 1.84 Å beneath it as cut"}, "method": {"name": "r²SCAN on a slab", "program": "dft", "known_error": "In our r²SCAN tests, work functions were 0.2 eV too low on average and up to 0.7 (37 faces of 16 crystals), and five elements' mean surface energies within 21% of measurement; compounds' are untested."}, "notes": ["The surface stress is rough: in our test on one face of a metal, it went from 0.8 to 1.9 N/m with the mesh and the thickness.", "The cut leaves half of one plane on each side, and a face that ends in a whole plane can have very different values.", "The cut breaks 22.9 Ti–Ge (2.67 to 2.77 Å) and 11.4 Ge–Ge (2.54 to 2.59 Å) bonds per nm², for the two new faces together.", "The slab is bare and stoichiometric. A learned potential (PET-OMat) chose its cut and starting positions, from which r²SCAN relaxed it. A reconstruction may have been missed, and no other thickness was tried."], "structure": {"cell": {"a": 3.657, "b": 14.356, "c": 3.674}, "sites": [["Ti", "4c", 0, 0.1063, 0.25], ["Ge", "4c", 0, 0.4387, 0.25], ["Ge", "4c", 0, 0.7497, 0.25]], "relaxed_in": "r²SCAN", "starting_structure": "a calculated one from the Open Quantum Materials Database", "slab": {"atoms": 48, "thickness_A": 14.7, "surface_cell": {"a": 3.66, "b": 14.36, "gamma": 90.0}}}, "values": {"surface_energy_J_per_m2": 1.19, "work_function_eV": 4.5, "tensile_surface_stress_averaged_over_directions_N_per_m": 2.4, "outer_atoms_move_out_from_slab_middle_A": {"Ti": -0.26, "Ge": 0.03}}, "ground_state": {"method": "r²SCAN", "program": "dft", "energy_above_hull_meV_per_atom": 39, "magnetic_order": "none"}, "notes_on_the_results": {"notes": ["Another cut of this face gives 1.12 J/m²."]}, "run_times": {"this_property": ["The learned potential PET-OMat, first guess at the structure, which DFT may not use (6 atoms): 12 s on 4 vCPUs (Intel Xeon).", "The learned potential PET-OMat, screening and relaxations of candidate slabs, 3 runs (at most 112 atoms): from 30 s (1 face) to 1.8 min (13 faces) on 16 vCPUs (AMD EPYC), summing to 3.0 min.", "r²SCAN relaxation in a fixed cell, 4 runs (cell with vacuum): from 12 s (12 atoms, 100 k-points, 4 steps) to 1.8 min (48 atoms, 30 k-points, 6 steps) on 16 vCPUs (AMD EPYC), summing to 3.0 min.", "r²SCAN single point, 7 runs: from 13 s (6 atoms, 2,160 k-points) to 72 s (48 atoms, 60 k-points, cell with vacuum) on 16 vCPUs (AMD EPYC), summing to 3.8 min.", "r²SCAN single point (12 atoms, 225 k-points, cell with vacuum): 38 s on 4 vCPUs (AMD EPYC).", "Together these used 2.7 vCPU-hours.", "These runs were for 4 cuts of its faces together."]}}